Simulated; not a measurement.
{"formula": "Ca3Hf2TaN6", "space_group": "C2/m", "property": "optical response and colour of a metal", "method": {"name": "r²SCAN", "program": "dft", "known_error": "In our tests on 21 metals, its reflectance near 633 nm missed the measured one by 4 percentage points in the median, but by 19 to 28 in copper, TiN and AuAl₂, and in an earlier test by 38 in VN."}, "notes": ["The spectrum is that of independent particles, without local fields or spin–orbit coupling. The free electrons' damping isn't calculated, but taken as 0.1 eV. The transitions between bands are smeared by 0.1 eV, and their lifetimes, which would smooth peaks and dips, are left out.", "A reflectance is a flat surface's at normal incidence, and the colour is that of its mirror reflection in daylight. They and ε are means over polarisations. The film is free-standing and has that mean ε, and the sunlight is AM1.5G. The sphere is far smaller than the wavelength, and a value for a range is a mean over photon energy.", "The lowest plasmon is taken as the first energy at which ε₁ rises through zero with an ε₂ under 2, or under 5 if that zero is sharp. The strongest peak of energy loss can lie far higher."], "structure": {"cell": {"a": 14.521, "b": 3.238, "c": 6.705, "beta": 106.02}, "sites": [["Ca", "2a", 0, 0, 0], ["Ca", "4i", 0.3336, 0, 0.6664], ["Hf", "4i", 0.3337, 0, 0.166], ["Ta", "2c", 0, 0, 0.5], ["N", "4i", 0.154, 0, 0.5977], ["N", "4i", 0.1744, 0, 0.0635], ["N", "4i", 0.494, 0, 0.2778]], "relaxed_in": "r²SCAN", "starting_structure": "a calculated one from the Alexandria database"}, "values": {"unscreened_plasma_energy_of_free_electrons_eV": 3.63, "least_unscreened_plasma_energy_over_polarisations_eV": 3.25, "polarisation_of_plasmon_and_onset": "in the direction in which the crystal conducts best", "lowest_plasmon_eV": 1.44, "interband_onset_eV": null, "width_of_clear_window_above_plasmon_eV": 1.06, "reflectance_percent": {"450 nm": 27, "550 nm": 19, "633 nm": 13, "650 nm": 12}, "permittivity_at_633_nm": {"ε1": 4.6, "ε2": 0.39}, "interband_ε2": {"0.5 eV": 2.8, "0.75 eV": 2.5, "1 eV": 1.0, "1.25 eV": 0.53, "1.5 eV": 0.23, "2 eV": 0.23, "3 eV": 5.1, "5 eV": 3.4}, "colour_CIELAB": {"L*": 50, "a*": -3, "b*": -15, "C*": 15}, "sunlight_absorbed_by_an_opaque_piece_percent": 64, "daylight_through_a_10_nm_film_percent": 87, "width_of_hyperbolic_range_eV": 0.0, "absorption_of_a_small_sphere_in_water_um2_per_um3": {"400 to 700 nm": 3.2, "700 to 1350 nm": 21}, "mean_interband_ε2_from_800_to_2500_nm": 1.3}, "ground_state": {"method": "r²SCAN", "program": "dft", "energy_above_hull_meV_per_atom": 0, "magnetic_order": "none"}, "notes_on_the_results": {"notes": ["The free electrons' plasma energy is 3.63 eV (4.0 along b, 3.6 at 33° from c and 3.2 at 17° from a). The plasmon is given for light polarised in the direction in which the crystal conducts best. With the transitions between bands, the lowest plasmon lies at 1.44 eV, where that polarisation's ε₁ rises through zero and ε₂, with the free electrons' part, is 0.71.", "Up to 8 eV, the mean ε₂ of the transitions between bands has a local peak of 7.8 at 3.6 eV. For light polarised in the direction in which the crystal conducts best, the ε₂ of the transitions between bands is already over 1 at 0.3 eV, the lowest energy that is looked at, so no onset is given. But it falls under 1 higher up. Counting only energies below 5 eV, it stays there longest from 0.43 eV, and that stretch ends at 2.50 eV. It stays under 1 from the plasmon up to 2.50 eV, which is a clear window of 1.06 eV.", "At 633 nm, depending on the polarisation, the reflectance runs from 12 to 15%, a contrast of 3 points.", "Between 0.5 and 5 eV, a small sphere of it in water absorbs with its most prominent peak at 1.20 eV, where its cross-section for each volume is 90 μm² per μm³ and ε is −3.4 + 1.1i for the polarisation that absorbs most. The sphere's plasmon needs ε₁ near −3.5 and a small ε₂.", "From 1.39 eV to 1.44 eV, ε₁ is negative for one polarisation and positive for another. But to count as hyperbolic it has to be larger in size than ε₂ in both, and no such range is 0.05 eV wide. Within that stretch it comes nearest at 1.41 eV, where ε is −0.37 + 0.78i along b and 0.37 + 0.93i at 33° from c.", "The remaining notes are on the crystal's structure and ground state.", "The ground state's Fermi level lies about 1.2 eV above a gap of about 0.6 eV, with 1 electron between them for every 12 atoms."]}, "run_times": {"this_property": ["r²SCAN single point with independent-particle optics (12 atoms, 450 k-points, 143 bands, k·p interpolation between the k-points): 67 s on 16 vCPUs (AMD EPYC)."]}}